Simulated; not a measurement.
{"formula": "Ba4Te3S", "space_group": "Pmmm", "property": "phonon spectrum", "method": {"name": "harmonic phonons by finite displacements in r²SCAN+rVV10", "program": "The DFT code for the forces and phonopy 4.13 for the interpolation, with our own scripts for the force constants and sums", "known_error": "In our tests of r²SCAN on insulators without moments, the highest optical frequency at Γ, without any longitudinal shift, was typically 1.3% from the measured one (91 crystals) and the entropy at 298 K 1.2% (62), with nine in ten within about 6 and 4%, but one soft polar mode was 30% too low."}, "notes": ["The force constants are from frozen waves at 8 distinct wavevectors, on a superlattice that is at least 9 Å across.", "The LO–TO splitting is from Born charges and ε∞ found by perturbation theory with r²SCAN.", "The optical frequencies at Γ are without the shift of the longitudinal modes.", "On a superlattice under 10 Å across the displacements may be off by 5% or more, since it has few of the long waves on which they rest.", "The sums over the modes are given whether or not the crystal survives to each temperature, and leave out anharmonicity and thermal expansion.", "An instability between the calculated wavevectors could be missed, as could a weak one to a uniform strain.", "The Debye temperature is that of a Debye spectrum with the same mean frequency, and can lie far from the usual one, which rests on the sound waves.", "The dispersion's lines are in the reciprocal axes of the conventional cell, and run from Γ up to the wave that doubles the primitive cell. A point with * is interpolated, which is least sure for the lowest branches, and can make a real mode imaginary. At ζ = 0 the longitudinal modes have their shift for that direction. On a superlattice under 10 Å across, a low mode with * can be off by half or more, as one was in our test of HfVGe.", "Wavevectors q are in the reciprocal axes of the conventional cell.", "The values leave out spin–orbit coupling.", "The remaining notes are on the crystal's structure and ground state.", "The gap in r²SCAN+rVV10 is typically 20 to 30% too narrow, by our tests.", "With spin–orbit coupling a gap in r²SCAN+rVV10 is usually too narrow, so it needn't be nearer the real one than the gap without."], "values": {"has_imaginary_modes": false, "highest_frequency_cm-1": 196, "optical_frequencies_at_gamma_cm-1": [38, 44, 45, 49, 57, 58, 76, 84, 86, 92, 93, 108, 109, 112, 113, 116, 117, 118, 119, 137, 167], "highest_longitudinal_frequency_at_gamma_cm-1": 195, "frequencies_at_zone_boundary_cm-1": {"q = (0, 0, 1/2)": [26, 26, 39, 44, 45, 56, 56, 58, 61, 62, 75, 77, 78, 106, 106, 108, 112, 112, 118, 118, 126, 137, 138, 196], "q = (0, 1/2, 0)": [31, 32, 34, 34, 47, 58, 78, 82, 84, 85, 86, 87, 92, 93, 96, 111, 112, 115, 115, 117, 129, 137, 160, 160], "q = (1/2, 0, 0)": [37, 42, 43, 45, 46, 49, 60, 70, 71, 83, 86, 89, 92, 92, 100, 110, 112, 113, 115, 117, 122, 123, 143, 177], "q = (1/2, 0, 1/2)": [37, 42, 45, 48, 52, 61, 63, 67, 75, 78, 80, 88, 89, 94, 100, 113, 113, 114, 116, 116, 118, 122, 143, 176], "q = (1/2, 1/2, 1/2)": [38, 55, 69, 69, 70, 72, 73, 74, 76, 83, 93, 98, 98, 98, 99, 100, 102, 108, 117, 118, 128, 132, 143, 170], "q = (1/2, 1/2, 0)": [41, 57, 57, 60, 64, 65, 85, 85, 85, 86, 86, 92, 93, 94, 96, 99, 103, 113, 119, 122, 130, 131, 143, 170], "q = (0, 1/2, 1/2)": [41, 42, 52, 55, 58, 60, 64, 64, 69, 78, 90, 92, 93, 95, 100, 104, 106, 111, 113, 119, 137, 137, 161, 171]}, "dispersion_cm-1": {"(ζ, 0, 0)": {"ζ = 0": [0, 0, 0, 38, 44, 45, 49, 57, 58, 81, 87, 89, 92, 93, 108, 109, 112, 113, 117, 118, 119, 122, 167, 180], "ζ = 1/8*": [15, 23, 31, 38, 48, 49, 53, 56, 60, 75, 84, 89, 89, 97, 107, 111, 111, 113, 116, 117, 119, 123, 163, 180], "ζ = 1/4*": [28, 38, 42, 46, 53, 56, 56, 63, 64, 73, 77, 85, 91, 94, 104, 109, 113, 114, 116, 118, 119, 124, 154, 179], "ζ = 3/8*": [36, 39, 44, 49, 51, 51, 56, 72, 73, 74, 84, 84, 90, 99, 101, 101, 113, 115, 117, 117, 121, 123, 145, 178], "ζ = 1/2": [37, 42, 43, 45, 46, 49, 60, 70, 71, 83, 86, 89, 92, 92, 100, 110, 112, 113, 115, 117, 122, 123, 143, 177]}, "(0, ζ, 0)": {"ζ = 0": [0, 0, 0, 44, 45, 48, 49, 58, 64, 76, 84, 87, 92, 93, 108, 109, 112, 116, 117, 117, 118, 137, 165, 167], "ζ = 1/8*": [9, 9, 24, 43, 44, 49, 54, 58, 68, 77, 84, 87, 92, 95, 107, 108, 113, 115, 116, 119, 120, 137, 164, 166], "ζ = 1/4*": [18, 18, 41, 42, 43, 53, 58, 65, 77, 78, 84, 87, 92, 98, 104, 104, 111, 115, 116, 122, 124, 137, 162, 164], "ζ = 3/8*": [26, 26, 38, 38, 47, 58, 70, 77, 77, 85, 87, 88, 92, 98, 99, 104, 111, 115, 117, 120, 127, 137, 160, 161], "ζ = 1/2": [31, 32, 34, 34, 47, 58, 78, 82, 84, 85, 86, 87, 92, 93, 96, 111, 112, 115, 115, 117, 129, 137, 160, 160]}, "(0, 0, ζ)": {"ζ = 0": [0, 0, 0, 38, 44, 45, 49, 57, 58, 76, 84, 92, 93, 96, 108, 112, 113, 114, 116, 117, 119, 133, 137, 195], "ζ = 1/8*": [7, 12, 15, 37, 45, 48, 48, 57, 58, 76, 80, 88, 95, 99, 106, 108, 113, 116, 117, 119, 119, 134, 137, 195], "ζ = 1/4*": [14, 23, 30, 35, 46, 47, 55, 55, 59, 73, 77, 79, 97, 100, 103, 108, 113, 115, 117, 119, 123, 136, 137, 195], "ζ = 3/8*": [20, 31, 33, 44, 45, 47, 54, 61, 63, 66, 71, 77, 87, 104, 105, 108, 112, 113, 117, 119, 126, 137, 137, 196], "ζ = 1/2": [26, 26, 39, 44, 45, 56, 56, 58, 61, 62, 75, 77, 78, 106, 106, 108, 112, 112, 118, 118, 126, 137, 138, 196]}}, "density_of_states": {"bin_width_cm-1": 10, "percent_of_modes": [0, 0, 1, 6, 6, 10, 9, 8, 10, 9, 10, 13, 7, 2, 2, 2, 2, 2, 0, 0]}, "mean_frequency_cm-1": 91, "mean_frequency_by_element_cm-1": {"Ba": 82, "Te": 87, "S": 141}, "debye_temperature_of_the_mean_frequency_K": 174, "widest_gap_cm-1": 0, "zero_point_energy_meV_per_atom": 16.9, "vibrational_free_energy_meV_per_atom": {"50 K": 15, "100 K": 7, "200 K": -25, "298 K": -69, "600 K": -249, "1000 K": -548}, "vibrational_entropy_J_per_K_mol_atoms": {"50 K": 9.5, "100 K": 22.3, "200 K": 38.2, "298 K": 47.9, "600 K": 65.1, "1000 K": 77.8}, "isochoric_heat_capacity_J_per_K_mol_atoms": {"50 K": 14.7, "100 K": 21.4, "200 K": 24.0, "298 K": 24.5, "600 K": 24.8, "1000 K": 24.9}, "isochoric_specific_heat_at_298_K_J_per_g_K": 0.203, "mean_on_site_force_constant_N_per_m": {"Ba": 62, "Te": 62, "S": 39}, "rms_displacement_along_one_axis_at_298_K_Å": {"Ba": 0.119, "Te": 0.11, "S": 0.128}, "rms_displacement_along_one_axis_at_0_K_Å": {"Ba": 0.042, "Te": 0.042, "S": 0.064}, "rms_displacement_by_axis_at_298_K_Å": {"Ba": {"a": 0.113, "b": 0.13, "c": 0.112}, "Te": {"a": 0.111, "b": 0.109, "c": 0.11}, "S": {"a": 0.115, "b": 0.147, "c": 0.118}}}, "structure": {"cell": {"a": 4.831, "b": 6.895, "c": 9.742}, "sites": [["Ba", "1a", 0, 0, 0], ["Ba", "1c", 0, 0, 0.5], ["Ba", "2t", 0.5, 0.5, 0.2701], ["Te", "1e", 0, 0.5, 0], ["Te", "2s", 0.5, 0, 0.2527], ["S", "1g", 0, 0.5, 0.5]], "relaxed_in": "r²SCAN+rVV10", "starting_structure": "a calculated one from the Open Quantum Materials Database"}, "ground_state": {"method": "r²SCAN+rVV10", "program": "dft", "energy_above_hull_meV_per_atom": 41, "magnetic_order": "none"}, "notes_on_the_results": {"notes": ["The zone's boundary is listed only where a wave doubles the cell. The softest mode there has 78% of its kinetic energy on Ba and 21% on Te, and moves the atoms mostly along b. Ba moves furthest.", "The spectrum has no gap wider than 6 cm⁻¹.", "The remaining notes are on the crystal's structure and ground state.", "The crystal's relaxation began in space group Pmm2 with 8 atoms in the primitive cell, and ended within 0.03 Å of the higher symmetry of space group Pmmm.", "Another structure of this formula, one from Alexandria in space group P2/c, lies 9 meV per atom below the crystal."]}, "run_times": {"this_property": ["r²SCAN+rVV10 single point (8 atoms, 96 k-points): 14 s on 4 vCPUs (AMD EPYC).", "r²SCAN+rVV10 single point, 43 runs: from 6 s (8 atoms, 96 k-points) to 27 s (16 atoms, 48 k-points) on 16 vCPUs, summing to 11 min.", "r²SCAN DFPT permittivity and Born charges with their ground state (8 atoms, 48 k-points, further k-points of its own for the field's response): 33 s on 16 vCPUs (AMD EPYC).", "phonopy, phonon spectrum and thermal properties from given force constants (8 atoms): 1 s on 4 vCPUs (Intel Xeon).", "phonopy, phonon density of states from given force constants (8 atoms): 1 s on 4 vCPUs (Intel Xeon).", "phonopy, phonon dispersion from given force constants (8 atoms): 1 s on 4 vCPUs (Intel Xeon).", "Together these used 3.1 vCPU-hours."]}}